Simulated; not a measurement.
{"formula": "TaWMo6", "space_group": "P4/mmm", "property": "orbital make-up of the electronic states", "method": {"name": "r²SCAN, with Löwdin's projections of the states", "program": "our DFT code", "known_error": "In our tests on 61 crystals, our DFT code and VASP agreed within 0.05 eV on a centre and 1 point on a share nine times in ten, but another choice of orbitals often changes a share by 10 to 60% of itself, and typically moves a centre by 0.1 eV, or by 0.3 for an early metal's d and 0.7 for a metal's p."}, "notes": ["Our DFT code projects the states on free atoms' orbitals, made orthogonal by Löwdin's method, and our own script averages over energy, so counts and shares are approximate.", "A shell's centre is the mean energy of the middle 80% of its filled states, over all its element's atoms, and its marks are the means around their 10% and 90% points. Its count includes its share of the bonds, so a formally empty shell has one too.", "Energies are from the Fermi level, and states are counted down to −17 eV. A shell may have gaps between its marks, so its centre is a mean and needn't be a level. Weight in a distant band can pull a mark far out, and the centre too.", "Densities of states are of both spins, and are converged to about 5%, except beside narrow peaks and in dips. Those at the Fermi level are averaged over about 0.1 eV, so beside a steep edge they take in its tail.", "The rest of the states lies in shells that aren't named, such as most elements' outer s, or in no orbital, as between the atoms. Most metals' empty p shells aren't projected on, so their neighbours' counts and shares take in part of that weight.", "These states are calculated without spin–orbit coupling, which would split Ta 5d and W 5d."], "values": {"filled_shells": {"Ta 5d": {"electrons_per_atom": 3.9, "centre_eV": -2.61, "lower_mark_eV": -4.5, "upper_mark_eV": -1.0}, "W 5d": {"electrons_per_atom": 4.8, "centre_eV": -2.92, "lower_mark_eV": -4.7, "upper_mark_eV": -1.2}, "Mo 4d": {"electrons_per_atom": 5.2, "centre_eV": -2.79, "lower_mark_eV": -4.7, "upper_mark_eV": -1.0}}, "states_at_the_fermi_level_per_eV_per_atom": 0.41, "mean_states_per_eV_per_atom_in_ranges_from_the_fermi_level": {"−1.5 to 0 eV": 0.74, "−0.3 to 0 eV": 0.45, "0 to 0.3 eV": 0.48, "0 to 1.5 eV": 0.77}, "shares_at_the_fermi_level_percent": {"Mo 4d": 69, "W 5d": 8, "Ta 5d": 8, "the rest": 15}, "states_at_the_fermi_level_per_eV_per_atom_of_its_element": {"Ta 5d": 0.26, "W 5d": 0.26, "Mo 4d": 0.37}}, "structure": {"cell": {"a": 4.481, "c": 6.342}, "sites": [["Ta", "1a", 0, 0, 0], ["W", "1d", 0.5, 0.5, 0.5], ["Mo", "1b", 0, 0, 0.5], ["Mo", "1c", 0.5, 0.5, 0], ["Mo", "4i", 0, 0.5, 0.2525]], "relaxed_in": "r²SCAN", "starting_structure": "a calculated one from the Open Quantum Materials Database"}, "ground_state": {"method": "r²SCAN", "program": "our DFT code", "energy_above_hull_meV_per_atom": 6, "magnetic_order": "none"}, "notes_on_the_results": {"notes": ["Within 1.5 eV of the Fermi level the density of states, per eV and atom and averaged over about 0.1 eV, is highest (1.61) at the lower end of that range. Within 1.5 eV of the Fermi level it is lowest (0.41) at the Fermi level."]}, "run_times": {"this_property": ["Our DFT code, r²SCAN single point with density of states (8 atoms, 384 k-points, 2,475-point k-mesh for the density of states): 17 s on 16 vCPUs (AMD EPYC)."]}}